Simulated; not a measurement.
{"formula": "Ba2Pt2Ge", "space_group": "C2/c", "property": "Bader charges", "method": {"name": "r²SCAN, with Bader's analysis of the density", "program": "our DFT code", "known_error": "In our tests on over 100 crystals, our DFT code's and VASP's mean charges of an element differed by 0.01 e in the median, and by about 0.3 e at most, in perchlorates, where our DFT code's match a calculation with all the electrons."}, "notes": ["A Bader charge is not an oxidation state: in a salt it's usually smaller, and in an alloy it also counts how the atoms share the space.", "Our own script averages the atoms' charges, and gives any maximum of the density on a bond between two like atoms of a non-metal or metalloid to those atoms.", "Electrons between the atoms, as in an electride, count as an atom's unless the density has a maximum there.", "The values leave out spin–orbit coupling."], "structure": {"cell": {"a": 10.076, "b": 6.209, "c": 8.414, "beta": 101.97}, "sites": [["Ba", "8f", 0.1517, 0.1262, 0.1495], ["Pt", "8f", 0.1236, 0.3746, 0.5005], ["Ge", "4e", 0, 0.598, 0.25]], "relaxed_in": "r²SCAN", "starting_structure": "a calculated one from the Alexandria database"}, "values": {"mean_charges_e": {"Ba": 1.21, "Pt": -1.1, "Ge": -0.22}, "mean_basin_volumes_Å3": {"Ba": 26.0, "Pt": 26.7, "Ge": 23.3}}, "ground_state": {"method": "r²SCAN", "program": "our DFT code", "energy_above_hull_meV_per_atom": 136, "magnetic_order": "none"}, "run_times": {"this_property": ["Our DFT code, r²SCAN single point with Bader charges (10 atoms, 384 k-points): 18 s on 16 vCPUs (Intel Xeon)."]}}